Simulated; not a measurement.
{"formula": "Tl2CrZr2S6", "space_group": "C2/m", "property": "relaxed structure and formation energy", "method": {"name": "r²SCAN", "program": "our DFT code", "known_error": "On compounds other than oxides and halides in our tests, it missed measured formation enthalpies by 0.06 eV per atom and volumes by 1.6% on average. Its competing phases and elements may have used any of our builds. Put on one zero, their energies agreed within 0.13 meV per atom in nine of ten, but about one magnetic run in fifty ended in another state."}, "notes": ["A learned potential took the relaxation's first steps, and DFT finished it. No distortion of lower symmetry was looked for, except any that an order of spins or orbitals brings, so the crystal may be unstable against one.", "The values with spin–orbit coupling rest on a further run, with no atom moved and the spins started along c. All the others leave it out. In our tests on six compounds, our DFT code and VASP differed by 0.01 eV per atom on average in the coupling's effect on the formation energy.", "The hull is built from a list of measured and predicted phases of these elements, in the same method. Most of those were relaxed by a learned potential and then loosely by DFT, which in a few left the potential's cell as it was.", "In our tests the cohesive energies of 22 transition metals missed by 0.4 eV per atom on average, and a compound carries its elements' errors in proportion.", "Without spin–orbit coupling, which lowers free atoms of Tl, Pb, Bi and Po, the cohesive energy is too high.", "A label such as S1 counts that element's sites, in the structure's order.", "Our list of phases has no other structure of this formula, so none was compared.", "Its gap is called direct or indirect in the zone of the magnetic cell, which is twice as large as the crystal's primitive cell and folds its bands.", "r²SCAN can choose the wrong magnetic order, or give one to a crystal that really has none."], "caution": "Some of these results are doubtful; see the notes after them.", "structure": {"cell": {"a": 6.383, "b": 11.101, "c": 7.892, "beta": 105.37}, "sites": [["Tl", "4g", 0, 0.1657, 0], ["Cr", "2c", 0, 0, 0.5], ["Zr", "4h", 0, 0.3297, 0.5], ["S", "4i", 0.2624, 0, 0.32], ["S", "8j", 0.234, 0.1659, 0.6916]], "relaxed_in": "r²SCAN", "before_relaxation": {"source": "a calculated one from the Alexandria database", "space_group": "C2/m", "cell": {"a": 6.282, "b": 10.86, "c": 8.073, "beta": 105.95}, "sites": [["Tl", "4g", 0, 0.1708, 0], ["Cr", "2c", 0, 0, 0.5], ["Zr", "4h", 0, 0.3317, 0.5], ["S", "4i", 0.25, 0, 0.314], ["S", "8j", 0.2266, 0.1583, 0.688]]}}, "values": {"formation_energy_eV_per_atom": -1.295, "energy_above_hull_meV_per_atom": 26, "cohesive_energy_eV_per_atom": 4.64, "band_gap_eV": 0.13, "gap_is_direct": false, "least_direct_gap_eV": 0.16, "density_g_per_cm3": 5.15, "volume_Å3_per_atom": 24.51, "magnetic_order": "antiferromagnetic", "kind_of_order_is_decided_in_this_method": true, "net_moment_μB_per_formula_unit": 0.0, "formation_energy_with_spin_orbit_eV_per_atom": -1.268, "band_gap_with_spin_orbit_eV": 0.12, "dimensions_of_bonding": 3, "is_polar": false, "nearest_neighbours_Å": {"Cr–S": 2.47, "Zr–S": 2.56, "Tl–S": 3.18}, "neighbours": {"Tl": "6 S (4 at 3.18 and 2 at 3.21 Å) and 3 Tl (1 at 3.68 and 2 at 3.70 Å)", "Cr": "6 S (2 at 2.47 and 4 at 2.59 Å) [CrS₆ octahedron]", "Zr": "6 S (2 at 2.56, 2 at 2.57 and 2 at 2.60 Å) [ZrS₆ octahedron, angles 86 to 93°]", "S1": "1 Cr at 2.47 Å, 2 Zr at 2.60 Å and 2 Tl at 3.21 Å", "S2": "2 Zr at 2.56 and 2.57 Å, 1 Cr at 2.59 Å and 2 Tl at 3.18 Å"}, "shortest_distances_of_other_pairs_Å": {"Zr–Zr": 3.65, "Cr–Zr": 3.66}, "lowest_mixture_of_other_formulas": [{"formula": "TlZr2S4", "space_group": "C2/m", "share_of_atoms": 0.424, "formation_energy_eV_per_atom": -1.578, "structure_is_from": "Alexandria"}, {"formula": "TlCr3S5", "space_group": "C2/m", "share_of_atoms": 0.273, "formation_energy_eV_per_atom": -0.988, "structure_is_from": "the Materials Project"}, {"formula": "Tl2ZrS3", "space_group": "P2_1/m", "share_of_atoms": 0.182, "formation_energy_eV_per_atom": -1.181, "structure_is_from": "the Materials Project"}, {"formula": "TlZrS2", "space_group": "P-3m1", "share_of_atoms": 0.121, "formation_energy_eV_per_atom": -1.386, "structure_is_from": "Alexandria"}], "energy_above_that_mixture_meV_per_atom": 26}, "notes_on_the_results": {"notes": ["Through its 6 S, Tl shares edges with 3 Tl, 2 Cr and 4 Zr, and corners with 2 Cr and 4 Zr. Through its 6 S, Cr shares edges with 4 Tl and 6 Zr, and corners with 4 Tl. Through its 6 S, Zr shares edges with 4 Tl, 3 Cr and 3 Zr, and corners with 4 Tl.", "The formation energy is relative to hcp Tl, antiferromagnetic bcc Cr, ω-Zr (lower in r²SCAN than its usual form) and orthorhombic S₈.", "Spin–orbit coupling changes the gap by at most a third, and on average narrows the direct gaps by under a third of the least one, so the bands are taken not to be inverted by it.", "Calculated moments can open a gap as narrow as this crystal's in one that is really a metal, as r²SCAN's do in TaSe₂, though a real gap may also be wider."]}, "run_times": {"relaxation_and_ground_state": ["The learned potential PET-OMat, first guess at the structure, which DFT may not use (11 atoms): 12 s on 4 vCPUs (AMD EPYC).", "Our DFT code, r²SCAN single point (11 atoms, 45 k-points, spin-polarised): 16 s on 4 vCPUs (Intel Xeon).", "Our DFT code, r²SCAN single point, 8 runs (spin-polarised, light settings): from 7 s (11 atoms, 120 k-points) to 41 s (22 atoms, 72 k-points) on 16 vCPUs (Intel Xeon), summing to 2.7 min.", "Our DFT code, r²SCAN relaxation, 4 runs (spin-polarised): from 37 s (11 atoms, 384 k-points, 2 steps) to 99 s (22 atoms, 180 k-points, 5 steps) on 16 vCPUs (Intel Xeon), summing to 3.9 min.", "Our DFT code, r²SCAN single point with band energies, 4 runs (22 atoms, spin-polarised): from 16 s (24 k-points, bands at 15 k-points) to 78 s (180 k-points, bands at 41 k-points) on 16 vCPUs (Intel Xeon), summing to 3.1 min.", "Our DFT code, r²SCAN+SOC single point with band energies, 2 runs (22 atoms, 24 k-points): 79 s (bands at 15 k-points) and 86 s (with a search for the band edges over many further k-points) on 16 vCPUs (Intel Xeon).", "Together these used 3.3 vCPU-hours."]}}